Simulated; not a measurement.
{"formula": "Pb2CoWO6", "space_group": "C2/m", "property": "surface energy and band edges", "of": {"face": "(2 0 -1)", "termination": "half a plane of Co, with PbO2 at 1.07 Å beneath it as cut"}, "method": {"name": "r²SCAN+U (U = 2.3 eV on Co and 3 eV on W) on a slab", "program": "dft"}, "notes": ["The cut leaves half of one plane on each side, and a face that ends in a whole plane can have very different values.", "The cut breaks 14.4 Pb–O (2.61 Å) and 10.8 Co–O (2.11 to 2.12 Å) bonds per nm², besides 7.2 Pb–O (3.12 Å) contacts, for the two new faces together.", "The slab is bare and stoichiometric. A learned potential (PET-OMat) chose its cut and starting positions, from which r²SCAN+U relaxed it.", "The values leave out spin–orbit coupling.", "The remaining notes are on the crystal's structure and ground state.", "In our tests on oxides, the gap in r²SCAN with a U missed measured ones by 0.5 eV on average, and was about as often too wide as too narrow.", "r²SCAN+U can choose the wrong magnetic order, or give one to a crystal that really has none."], "caution": "Some of these results are doubtful; see the notes after them.", "values": {"surface_energy_J_per_m2": null, "ionisation_energy_eV": null, "electron_affinity_eV": null}, "structure": {"cell": {"a": 9.746, "b": 5.647, "c": 5.71, "beta": 125.49}, "sites": [["Pb", "4i", 0.25, 0, 0.7391], ["Co", "2a", 0, 0, 0], ["W", "2d", 0, 0.5, 0.5], ["O", "4i", 0.2623, 0, 0.2042], ["O", "8j", 0.034, 0.2596, 0.2976]], "relaxed_in": "r²SCAN+U (U = 2.3 eV on Co and 3 eV on W)", "starting_structure": "a calculated one from the Materials Project", "slab": {"atoms": 60, "thickness_A": 13.9, "surface_cell": {"a": 5.65, "b": 9.81, "gamma": 90.0}}}, "ground_state": {"method": "r²SCAN+U", "program": "dft", "energy_above_hull_meV_per_atom": 19, "magnetic_order": "antiferromagnetic"}, "notes_on_the_results": {"notes": ["More than 3.5 Å below the face, neighbouring atoms move 0.7 Å against each other as the slab relaxes, so it may no longer be a piece of this crystal. So its figures are unreliable, and none is given as a value.", "In the slab, the orbitals that have a U started from the crystal's own filling. The free atoms were slightly shaken. Some or all of the outer Co ions ended in another filling than the crystal's. The outer ions' other fillings weren't searched, and one may lie lower."], "on_the_method": {"known_error": "None applies, since it gives no value."}}, "run_times": {"this_property": ["The learned potential PET-OMat, first guess at the structure, which DFT may not use (20 atoms): 13 s on 4 vCPUs (AMD EPYC).", "The learned potential PET-OMat, screening and relaxations of candidate slabs, 4 runs: from 3.1 min (at most 96 atoms, 1 face) to 8.2 min (at most 200 atoms, 3 faces) on 16 vCPUs, summing to 20 min.", "r²SCAN+U relaxation in a fixed cell, 8 runs (spin-polarised): from 59 s (20 atoms, 72 k-points, 6 steps) to 19 min (80 atoms, 6 k-points, cell with vacuum, 16 steps) on 16 vCPUs (AMD EPYC), summing to 56 min.", "r²SCAN+U single point, 9 runs (spin-polarised): from 15 s (20 atoms, 72 k-points) to 3.6 min (120 atoms, 8 k-points, cell with vacuum) on 16 vCPUs (AMD EPYC), summing to 13 min.", "r²SCAN+U single point with band energies (120 atoms, 8 k-points, bands at 22 k-points, spin-polarised, cell with vacuum): 11 min on 16 vCPUs (AMD EPYC).", "r²SCAN+U single point with band energies (20 atoms, 30 k-points, bands at 1 k-point, spin-polarised): 23 s on 4 vCPUs (AMD EPYC).", "HSE06 single point with band energies (20 atoms, 30 k-points, bands at 3 k-points, spin-polarised): 90 s on 16 vCPUs (AMD EPYC).", "HSE06 single point, with its SCF unconverged (80 atoms, 3 k-points, spin-polarised, cell with vacuum): 8.9 min on 32 vCPUs (AMD EPYC).", "HSE06 single point (80 atoms, 3 k-points, spin-polarised, cell with vacuum): 3.1 h on 32 vCPUs (AMD EPYC).", "Together these used 132 vCPU-hours.", "These runs were for 4 cuts of its faces together."]}}